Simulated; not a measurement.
{"formula": "Ba2ScTeO6", "space_group": "Fm-3m", "property": "Bader charges", "method": {"name": "r²SCAN, with Bader's analysis of the density", "program": "our DFT code", "known_error": "In our tests on over 100 crystals, our DFT code's and VASP's mean charges of an element differed by 0.01 e in the median, and by about 0.3 e at most, in perchlorates, where our DFT code's match a calculation with all the electrons."}, "notes": ["A Bader charge is not an oxidation state: in a salt it's usually smaller, and in an alloy it also counts how the atoms share the space.", "Our own script averages the atoms' charges, and gives any maximum of the density on a bond between two like atoms of a non-metal or metalloid to those atoms.", "Electrons between the atoms, as in an electride, count as an atom's unless the density has a maximum there.", "The values leave out spin–orbit coupling."], "caution": "The crystal's structure or ground state is in some doubt; see the notes after the results.", "structure": {"cell": {"a": 8.328}, "sites": [["Ba", "8c", 0.25, 0.25, 0.25], ["Sc", "4a", 0, 0, 0], ["Te", "4b", 0.5, 0.5, 0.5], ["O", "24e", 0.253, 0, 0]], "relaxed_in": "r²SCAN", "starting_structure": "a calculated one from the Open Quantum Materials Database"}, "values": {"mean_charges_e": {"Ba": 1.59, "Sc": 2.06, "Te": 2.77, "O": -1.34}, "mean_basin_volumes_Å3": {"Ba": 22.1, "Sc": 8.3, "Te": 10.8, "O": 13.5}}, "ground_state": {"method": "r²SCAN", "program": "our DFT code", "energy_above_hull_meV_per_atom": 93, "magnetic_order": "none", "kind_of_order_is_decided_in_this_method": false}, "notes_on_the_results": {"notes": ["The remaining notes are on the crystal's structure and ground state.", "The magnetic order is undecided, since the lowest states are too close to rank with confidence.", "By the formula's charges, its Te has a partly filled s shell, so in the real crystal those ions may split into two valences and open a gap. In our tests BaBiO₃, SrBiO₃ and BiO₂ were metals with one Bi site, but had gaps in lower forms with two."]}, "run_times": {"this_property": ["Our DFT code, r²SCAN single point with Bader charges (10 atoms, 9×9×9 k-mesh): 11 s on 4 vCPUs (AMD EPYC)."]}}